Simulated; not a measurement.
{"formula": "K4BaP2S8", "space_group": "Ibam", "property": "electric field gradients and quadrupole couplings", "method": {"name": "r²SCAN+rVV10", "program": "dft", "known_error": "In our tests on 74 crystals, 83 quadrupole couplings of various elements lay typically 10% from the measured ones, and within 25% four times in five, though small ones can be far off."}, "notes": ["The gradients are for atoms at rest. Vzz is the tensor's principal value of largest size. A coupling is the size of eQVzz/h, for the isotope's tabulated quadrupole moment Q (Stone, IAEA, INDC(NDS)-0833, 2021). A site's number counts its element's sites in the structure's order.", "The remaining notes are on the crystal's structure and ground state.", "The gap in r²SCAN+rVV10 is typically 20 to 30% too narrow, by our tests."], "structure": {"cell": {"a": 8.84, "b": 18.279, "c": 9.812}, "sites": [["K", "8g", 0, 0.2469, 0.25], ["K", "8j", 0.1291, 0.4188, 0], ["Ba", "4a", 0, 0, 0.25], ["P", "8j", 0.2131, 0.1319, 0], ["S", "8j", 0.0164, 0.8883, 0], ["S", "8j", 0.2512, 0.2412, 0], ["S", "16k", 0.1909, 0.416, 0.3325]], "relaxed_in": "r²SCAN+rVV10", "starting_structure": "a guess, made by putting other elements into another crystal's structure, and relaxing or resizing it with learned potentials"}, "values": {"sites": {"K1": {"Vzz_1e21_V_per_m2": 1.58, "asymmetry": 0.65, "Vzz_axis": "along b", "isotope": "39K", "quadrupole_coupling_size_MHz": 2.3, "highest_NQR_line_MHz": 1.23}, "K2": {"Vzz_1e21_V_per_m2": 0.94, "asymmetry": 0.3, "Vzz_axis": "along b", "isotope": "39K", "quadrupole_coupling_size_MHz": 1.37, "highest_NQR_line_MHz": 0.696}, "Ba": {"Vzz_1e21_V_per_m2": 1.59, "asymmetry": 0.34, "isotope": "137Ba", "quadrupole_coupling_size_MHz": 9.06, "highest_NQR_line_MHz": 4.61}, "P": {"Vzz_1e21_V_per_m2": 1.35, "asymmetry": 0.76}, "S1": {"Vzz_1e21_V_per_m2": 17.6, "asymmetry": 0.1, "isotope": "33S", "quadrupole_coupling_size_MHz": 29.5, "highest_NQR_line_MHz": 14.8}, "S2": {"Vzz_1e21_V_per_m2": 18.8, "asymmetry": 0.01, "isotope": "33S", "quadrupole_coupling_size_MHz": 31.5, "highest_NQR_line_MHz": 15.8}, "S3": {"Vzz_1e21_V_per_m2": 18.1, "asymmetry": 0.02, "isotope": "33S", "quadrupole_coupling_size_MHz": 30.4, "highest_NQR_line_MHz": 15.2}}}, "ground_state": {"method": "r²SCAN+rVV10", "program": "dft", "energy_above_hull_meV_per_atom": 0, "magnetic_order": "none"}, "run_times": {"this_property": ["r²SCAN+rVV10 single point with electric field gradients (30 atoms, 48 k-points): 19 s on 16 vCPUs (Intel Xeon)."]}}